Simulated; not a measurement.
{"formula": "Pb4Zr3TiO12", "space_group": "P1", "property": "point defect", "of": {"defect": "F on O's site", "site": ["O", "1a", 0.5038, 0.9061, 0.0148]}, "method": {"name": "r²SCAN supercell at one k-point, searched from several starting structures in PBEsol, corrected for its size, and set against HSE06's band edges", "program": "VASP 6.6.1, with our DFT code for the band edges and the permittivity, and pydefect 0.10.1 for the correction", "known_error": "Twenty donors' levels were 0.15 eV from measured ones on average, but the seven deeper than 0.1 eV were 0.4 off and the worst 1.4; formation energies were 0.5 eV off for Schottky and Frenkel pairs, nearly all in halides, and a like calculation of neutral oxygen vacancies was 0.8 eV off."}, "notes": ["Only the nearest neighbours are listed, so longer bonds may be left out. In such a compound of Pb and Ti, HSE06's gap may be too wide as well as too narrow, and the levels' depths err with it. The edges' error also passes into the formation energies of charged states, and of those with a shallow or localised carrier.", "The remaining notes are on the crystal's structure and ground state.", "In a wide-gap oxide of Ti, V, Nb, Ta, Mo or W, the gap in r²SCAN is typically 0 to 15% below the measured edge of absorption, by our tests.", "With spin–orbit coupling a gap in r²SCAN is usually too narrow, so it needn't be nearer the real one than the gap without."], "caution": "Some of these results are doubtful; see the notes after them.", "values": {"host_band_gap_eV": 3.97, "stable_charges": [1], "further_charges_may_be_stable": true, "transition_levels": [], "formation_energy_with_fermi_level_at_valence_band_top_eV": {"+1": -2.13}, "formation_energy_with_fermi_level_in_mid_gap_eV": -0.14, "growth_for_these_energies": {"favours_the_defect": "most", "chemical_potentials_from_elements_at_0_K_eV": {"F": -3.87, "O": -2.5}, "in_equilibrium_with": ["the phases into which the crystal would decompose, in its place", "elemental Pb", "solid PbO from the Materials Project", "solid Pb₂OF₂ from the Materials Project"]}}, "structure": {"cell": {"a": 5.81, "b": 5.876, "c": 10.075, "alpha": 73.4, "beta": 90.15, "gamma": 60.12}, "sites": [["Pb", "1a", 0, 0, 0], ["Pb", "1a", 0.2376, 0.5019, 0.7444], ["Pb", "1a", 0.4798, 0.0087, 0.476], ["Pb", "1a", 0.7277, 0.5178, 0.2364], ["Zr", "1a", 0.1369, 0.6946, 0.3721], ["Zr", "1a", 0.6442, 0.6903, 0.8777], ["Zr", "1a", 0.892, 0.1885, 0.6255], ["Ti", "1a", 0.3901, 0.1994, 0.1219], ["O", "1a", 0.0122, 0.8871, 0.5159], ["O", "1a", 0.0321, 0.3847, 0.0228], ["O", "1a", 0.0361, 0.3901, 0.4848], ["O", "1a", 0.2971, 0.8864, 0.7402], ["O", "1a", 0.3059, 0.9024, 0.2602], ["O", "1a", 0.3111, 0.3876, 0.2541], ["O", "1a", 0.5038, 0.9061, 0.0148], ["O", "1a", 0.5144, 0.39, 0.5116], ["O", "1a", 0.5263, 0.3901, -0.0004], ["O", "1a", 0.7748, 0.9036, 0.2382], ["O", "1a", 0.8227, 0.8853, 0.7706], ["O", "1a", 0.82, 0.3858, 0.7708]], "relaxed_in": "r²SCAN", "starting_structure": "a calculated one from the Materials Project"}, "ground_state": {"method": "r²SCAN", "program": "our DFT code", "energy_above_hull_meV_per_atom": 35, "magnetic_order": "none"}, "notes_on_the_results": {"notes": ["Charges from +1 to −1 were calculated, in a supercell of 60 atoms whose images lie 10.1 Å apart. There, at one mean-value k-point, away from Γ, VASP relaxed 14 defect structures with PBEsol, and then, with r²SCAN, the best at each charge that the defect held. A relaxation stops, often at its first step in the second functional, once it is predicted to gain under 4 meV more in the first or 8 meV in the second, and that gain is counted. One that runs out of steps may have up to 50 meV left. The size correction (after Kumagai and Oba) uses a static permittivity of 36 to 136 by axis. Of three sites it is on the one that is lowest at a charge of +1, by 0.09 and 0.11 eV in PBEsol. Its other charges were started only there, and on another site its levels may differ. Of the twelve sites that O has, only three were calculated.", "Aligned by the mean electrostatic potential, HSE06's valence-band top lies 0.44 eV below r²SCAN's, and its conduction-band bottom 0.37 eV above r²SCAN's, whose gap is 3.17 eV with the supercell's settings. These values leave out spin–orbit coupling, which narrows the ground state's gap by 0.10 eV. Unless it is said below, a deep level stays put while those edges move, so its depth changes by that edge's shift.", "It isn't known whether the defect can turn negative.", "At a charge of +1, it has 1 Zr at 2.13 Å and 1 Ti at 2.27 Å, where O had 1 Zr at 2.04 Å, 1 Ti at 2.12 Å and 1 Pb at 2.45 Å (of which 1 Pb is now 2.72 Å away). At a charge of 0 the defect has the localised electron. 86% of its orbital is on one Ti. The Ti's 6 bonds to O, of 1.87 to 2.12 Å, change by between −0.01 and +0.16 Å.", "At a charge of −1 it or the atoms near it can rearrange, but the best such structure that was found misses being stable by 0.12 eV where it comes nearest: it has 1 Zr at 2.21 Å, 1 Ti at 2.34 Å, 2 Pb at 2.58 to 2.61 Å and 2 O at 2.58 Å, where O had 1 Zr at 2.04 Å, 1 Ti at 2.12 Å and 1 Pb at 2.45 Å (of which 1 Pb is now 3.13 Å away), and lies 1.0 Å off the site.", "These energies put the crystal 35 meV per atom above its competing phases of other formulas, so it is taken as level with them, which narrows the chemical potentials' range or fixes them.", "The following capture's numbers are only for information, and aren't settled, since the energy of one of its two charges isn't. At a charge of 0 the defect can capture a hole from the valence-band top, which frees 3.31 eV. The atoms then move, by 3.2 amu^½ Å in mass-weighted distance, and give 0.81 eV to phonons, so the emission peaks at 2.50 eV. Of that relaxation, 0.29 eV is the correction for the cell's size, mostly for the ions' polarisation beyond it. The motion and its forces are only those within the cell. By the forces that set off that motion, the phonons' mean energy is 73 meV, and so the Huang–Rhys factor is 11. That makes the band 0.57 eV wide at half its height in the cold, and 0.61 eV at 300 K. The two states' parabolas cross 1.9 eV up, which is the classical barrier to capture without light. Any error in HSE06's gap passes into these energies.", "An electron traps itself beside it by 0.66 eV, and in the perfect crystal by 0.60 eV, so the defect hardly binds it, and the energy and levels at a charge of 0 aren't counted.", "These numbers aren't settled, and are only for information. With the Fermi level at the valence-band top, the formation energy came out at 1.18 eV at a charge of 0 and 5.27 eV at −1. A localised carrier's energy is from an orbital of the distorted cell without it, and moves with its band edge from r²SCAN to HSE06. Counted from the valence-band top, the runs put the level (+1/0) at 3.31 eV.", "F₂ and O₂ are taken as no richer than at 1000 K and 1 bar, and all else is at 0 K. With the Fermi level less than 2.13 eV above the valence-band top its energy is below zero, so it would form until it had pushed the Fermi level back.", "Another form of this crystal is 4 meV per atom lower, so this one may be unstable to a distortion that this supercell can't hold."]}, "run_times": {"this_property": ["Our DFT code, r²SCAN single point (20 atoms, 32 k-points): 38 s on 4 vCPUs (Intel Xeon).", "Our DFT code, HSE06 single point with band energies (20 atoms, 24 k-points, bands at 3 k-points): 2.1 min on 16 vCPUs (AMD EPYC).", "Our DFT code, r²SCAN single point with band energies (20 atoms, 75 k-points, bands at 4 k-points): 14 s on 16 vCPUs (AMD EPYC).", "Our DFT code, r²SCAN DFPT Γ-point phonons, permittivity and Born charges with their ground state (20 atoms, 32 k-points, further k-points of its own for the field's response): 1.8 min on 16 vCPUs (AMD EPYC).", "Our DFT code, r²SCAN DFPT Γ-point phonons with their ground state (20 atoms, 140 k-points): 4.0 min on 16 vCPUs (AMD EPYC).", "pydefect, finite-size charge corrections, 17 runs: 2 to 3 s each on 4 vCPUs (AMD EPYC), summing to 39 s.", "Its runs, timed or not, include those on the perfect crystal, and any on an element, but not those behind its hull of competing phases."]}}